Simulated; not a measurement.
{"formula": "InSb4F13", "space_group": "I-4", "property": "refractive index and optical absorption", "method": {"name": "r²SCAN by independent particles, moved to HSE06's gap, without excitons, local fields, phonons or spin–orbit coupling", "program": "dft", "known_error": "In our tests on 54 crystals with direct gaps over 1.2 eV, it missed the refractive index measured below the gap by 3% on average, while Abbe numbers were about a quarter too high, and absorption near the edge was often only half the measured."}, "notes": ["If p, d or f levels of Sb form a band edge, spin–orbit coupling mixes them, which can brighten a weak or forbidden transition, though not one that parity forbids.", "The onsets rest on HSE06's gap, which is too narrow in such halides, and leave out excitons, which lower a real edge and so take back part of that error. In our tests on five, that gap lay from 1.5 eV under the measured edge of absorption to 0.3 above it.", "Coordinates of k are in the reciprocal axes of the conventional cell.", "The remaining notes are on the crystal's structure and ground state.", "The gap of a halide in r²SCAN is typically 25 to 35% too narrow, by our tests."], "values": {"refractive_index_at_long_wavelengths": 1.72, "electronic_permittivity": 2.97, "refractive_index_at_589_nm": 1.76, "refractive_index_at_589_nm_by_polarisation": {"across c": 1.75, "along c": 1.78}, "birefringence_at_long_wavelengths": 0.026, "birefringence_at_589_nm": 0.028, "abbe_number": 29, "onset_of_direct_absorption_at_1_per_μm_eV": 5.06, "onset_above_band_gap_eV": 0.16, "onset_of_direct_absorption_at_10_per_μm_eV": 5.12, "direct_absorption_at_589_nm_per_μm": 0, "efficiency_of_an_ideal_solar_cell_0.5_μm_thick_by_direct_absorption_percent": 0.0}, "structure": {"cell": {"a": 9.563, "c": 6.526}, "sites": [["In", "2a", 0, 0, 0], ["Sb", "8g", 0.0228, 0.2999, 0.4968], ["F", "2c", 0, 0.5, 0.25], ["F", "8g", 0.0715, 0.8494, 0.6578], ["F", "8g", 0.082, 0.3686, 0.9022], ["F", "8g", 0.0996, 0.7658, 0.2787]], "relaxed_in": "r²SCAN", "starting_structure": "a guess, made by putting other elements into another crystal's structure, and relaxing or resizing it with learned potentials"}, "ground_state": {"method": "r²SCAN", "program": "dft", "energy_above_hull_meV_per_atom": 44, "magnetic_order": "none"}, "notes_on_the_results": {"notes": ["Every transition is moved up by 0.64 eV, which makes the least direct gap 5.06 eV, as in HSE06. The band gap in HSE06 is 4.90 eV, and without phonons nothing is absorbed between the two.", "The transition across r²SCAN's least direct gap, at the zone-boundary point k = (1, 0, 0), is weak: its Kane energy 2|p|²/m is 0.49 eV, as a mean over polarisations (0.00 across c and 1.5 along c). The first transition at that point whose mean Kane energy is 1 eV or more lies 0.52 eV higher. But absorption is strong just above that gap, so the transition across the least direct gap doesn't describe the edge.", "The polarisations' onsets lie close together: their spread, from where one reaches 1 per μm to where all do, is 0.02 eV.", "Up to 12 eV, the mean ε₂, smoothed, has peaks of 1.9 at 5.6 eV, 4.3 at 7.0 eV, 3.4 at 8.7 eV and 2.4 at 10.2 eV."]}, "run_times": {"this_property": ["HSE06 single point with band energies (18 atoms, 3×3×3 k-mesh, bands at 4 k-points): 36 s on 16 vCPUs (AMD EPYC).", "r²SCAN single point with independent-particle optics, 2 runs (18 atoms, 48 k-points): 21 s (1 k-point for the optics, 34 empty bands) and 5.6 min (61 empty bands) on 4 vCPUs (AMD EPYC).", "Together these used 33 vCPU-minutes."]}}